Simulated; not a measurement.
{"formula": "NaNi2H3S2O10", "space_group": "C2/m", "property": "effective masses", "method": {"name": "r²SCAN+U without spin–orbit coupling or phonons, as the bare bands' conductivity masses, averaged over each edge's carriers at 300 K", "program": "The DFT code and BoltzTraP2 26.3.1"}, "notes": ["A carrier's mass is the harmonic mean over directions.", "The distance to the next band is the least at one k-point, among the states within 0.1 eV of the edge.", "A density-of-states mass is that of one band with both spins which would hold as many carriers.", "The moments are held in their order, which a real crystal may have lost at 300 K. Another order, even of nearly the same energy, can halve or double a heavy mass.", "These masses can depend strongly on the U, and with the same U two codes differed by a quarter in one of our tests. Real carriers in such a crystal may hop as small polarons, which are left out.", "Coordinates of k are in the reciprocal axes of the conventional cell.", "The remaining notes are on the crystal's structure and ground state.", "In our tests on oxides of divalent Mn or Ni, the gap in r²SCAN with a U was mostly too narrow, by up to 1.8 eV.", "r²SCAN+U can choose the wrong magnetic order, or give one to a crystal that really has none."], "caution": "Some of these results are doubtful; see the notes after them.", "values": {"electron_mass_mₑ": 14, "electron_masses_by_direction_mₑ": {"at 6° from a": 8.8, "along b": 13, "at 6° from the normal to the ab plane": 46}, "electron_density_of_states_mass_mₑ": 7.1, "effective_density_of_conduction_states_at_300_K_per_cm3": 4.7e+20, "conduction_bottom_at": "zone-boundary point k = (1, 0, 0)", "distance_to_the_next_conduction_band_of_its_spin_eV": 0.04, "distance_to_the_conduction_bottom_of_the_other_spin_eV": 1.56, "hole_mass_mₑ": 3.2, "hole_masses_by_direction_mₑ": {"along b": 1.5, "at 3° from a": 4.6, "at 3° from the normal to the ab plane": 21}, "hole_density_of_states_mass_mₑ": 3.0, "effective_density_of_valence_states_at_300_K_per_cm3": 1.3e+20, "valence_top_at": "zone-boundary point k = (0, 0, 0.5)", "distance_to_the_next_valence_band_of_its_spin_eV": 0.46, "distance_to_the_valence_top_of_the_other_spin_eV": 0.55}, "structure": {"cell": {"a": 8.59, "b": 6.171, "c": 7.33, "beta": 114.88}, "sites": [["Na", "2a", 0, 0, 0], ["Ni", "4f", 0.25, 0.25, 0.5], ["H", "2c", 0, 0, 0.5], ["H", "4i", 0.1904, 0, 0.7316], ["S", "4i", 0.4085, 0, 0.2078], ["O", "4i", 0.1528, 0, 0.5863], ["O", "4i", 0.2798, 0, 1.0011], ["O", "4i", 0.3138, 0, 0.3428], ["O", "8j", 0.0165, 0.3024, 0.2516]], "relaxed_in": "r²SCAN+U (U = 2.4 eV on Ni)", "starting_structure": "a calculated one from the Materials Project"}, "ground_state": {"method": "r²SCAN+U", "program": "dft", "energy_above_hull_meV_per_atom": 0, "magnetic_order": "ferromagnetic", "kind_of_order_is_decided_in_this_method": false}, "notes_on_the_results": {"notes": ["The remaining notes are on the crystal's structure and ground state.", "The magnetic order is undecided, since the lowest states are too close to rank with confidence.", "The gap depends on the order: in r²SCAN+U and on the same k-points, another state, with opposed spins and no net moment, has a gap that is 0.17 eV wider."], "on_the_method": {"known_error": "We have no test on magnets or on bands as narrow as its electrons' and holes', whose masses depend strongly on the functional and the U, and whose real carriers often hop as small polarons."}}, "run_times": {"this_property": ["r²SCAN+U single point with band energies, 5 runs (18 atoms, 240 k-points, spin-polarised): from 15 s (bands at 86 k-points) to 47 s (bands at 291 k-points) on 16 vCPUs, summing to 2.6 min.", "BoltzTraP2, band interpolation and Boltzmann transport (18 atoms, 5 bands, 598 irreducible k-points): 7 s on 4 vCPUs (Intel Xeon).", "Together these used 43 vCPU-minutes."]}}